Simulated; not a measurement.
{"material": "amorphous Si₅₅N₂₈C₁₂H₅ at 2.424 g/cm³", "family": "covalent amorphous films", "design": {"base": "Si", "second": "H", "second_percent": 5, "third": "C", "third_percent": 12, "fourth": "N", "fourth_percent": 28, "packing": 91}, "nominal_atomic_percent": {"C": 12.0, "H": 5.0, "N": 28.0, "Si": 55.0}, "method": "One cell of this glass, which learned potentials quenched from the melt and DFT then relaxed. One cell's values scatter about the glass's. Springs hindered gas molecules from forming while it was hot, and where there is Si they also hinder any O from bonding to C or H. The density is an input. So fast a quench leaves far more dangling bonds than a real film has, and the composition may really crystallise or unmix. VASP then calculated the cells in r²SCAN+rVV10 at one k-point, without spin. A cell counts as relaxed if no force is over 0.15 eV/Å. A learned potential proposes how the ions follow a strain or a field, and directions in which it slides are pinned. That can leave one cell's modulus a fifth too high. The moduli are Voigt's averages, an upper bound. Neighbours are counted within 0.4 Å of the sum of their covalent radii but not across four-membered rings, and their means are over the atoms other than hydrogen. The mean bond length averages each kind of bond's median, and leaves out bonds to hydrogen. The formation energy is from the elements' crystals and molecules, whose runs had their own cutoff and k-meshes, with no correction. The electrons' responses are plain r²SCAN's. The spectrum is of independent electrons on a finer mesh, with the empty bands raised by HSE06's shift. The index is at 633 nm, from ε∞ in a finite field, with that spectrum's dispersion. A defect's absorption can pull a cell's index below √ε∞.", "check_against_measurements": {"summary": "Against measurements on deposited films, at their measured densities, this method's mean error, and its root-mean-square error in a change, were: Young's modulus 15% high and 31% (9 cases, and 4 with no value); index 31% high and 76% (10 cases, and 7 with no value); dielectric constant κ 4% low and 23% (13 cases, and 1 with no value). Over amorphous materials of all sorts, they were 1% high and 2% for 50 bond lengths, and 1% high and 13% for 53 coordination numbers. The index did no better than predicting no change. No formation energy or thermal conductivity was compared.", "properties": {"Young's modulus": {"bar": "missed, with an error in a change of 31%, against a bar of 22% and 143% for predicting no change", "least_change_taken_as_resolved": "37%"}, "dielectric constant κ": {"bar": "missed, with an error in a change of 23%, against a bar of 15% and 40% for predicting no change", "least_change_taken_as_resolved": "27%"}, "mean bond length": {"bar": "missed, with an error in a change of 2.7% among films, against a bar of 2% and 22% for predicting no change", "least_change_taken_as_resolved": "4%"}, "mean coordination number": {"bar": "missed, with an error in a change of 13% (15% among films), against a bar of 10% and 69% for predicting no change", "least_change_taken_as_resolved": "17%"}}, "failed": {"refractive index": "an error in a change of 76%, against a bar of 3.5% and 18% for predicting no change"}}, "atoms_in_the_cell": {"C": 12, "H": 5, "N": 29, "Si": 56}, "density_g_per_cm3": 2.424, "youngs_modulus_gpa": 162.547, "mean_coordination": 3.577, "mean_bond_length_angstrom": 1.937, "formation_energy_ev_per_atom": -0.328, "pressure_gpa": -5.597, "bulk_modulus_gpa": 87.591, "shear_modulus_gpa": 68.256, "failures": [], "structure_from_the_learned_potential": {"cubic_cell_side_angstrom": 11.339, "positions_angstrom": {"C": [[0.514, 7.592, 1.454], [1.157, 3.268, 5.473], [3.895, 11.212, 6.463], [9.341, 8.79, 1.221], [10.346, 2.044, 9.08], [4.955, 10.276, 0.156], [5.94, 1.826, 10.77], [4.472, 4.728, 2.829], [10.48, 9.768, 5.897], [3.195, 1.91, 3.627], [4.961, 7.765, 4.487], [7.68, 2.202, 8.051]], "H": [[3.764, 5.975, 9.053], [0.065, 10.108, 2.59], [5.545, 6.342, 6.788], [3.195, 4.457, 7.061], [8.287, 8.46, 7.483]], "N": [[3.201, 7.561, 6.873], [0.466, 6.164, 6.069], [6.592, 8.756, 2.155], [2.651, 3.405, 1.164], [3.813, 9.248, 8.932], [1.256, 9.577, 7.399], [7.967, 10.928, 6.671], [1.724, 5.133, 10.494], [2.82, 0.76, 0.876], [9.697, 4.01, 6.616], [7.89, 8.728, 4.919], [3.557, 0.644, 9.4], [1.585, 7.51, 9.121], [5.815, 8.944, 6.907], [10.42, 2.088, 0.633], [8.337, 3.79, 10.675], [2.878, 5.8, 4.806], [1.884, 8.592, 4.818], [1.534, 1.456, 7.615], [7.69, 6.766, 3.172], [2.42, 9.542, 0.608], [10.32, 1.32, 6.378], [3.255, 7.582, 2.588], [1.41, 0.155, 5.126], [6.04, 11.061, 8.708], [3.453, 10.407, 3.251], [0.62, 4.145, 8.179], [1.672, 2.389, 10.182], [3.381, 7.381, 11.175]], "Si": [[0.377, 5.984, 2.416], [5.847, 1.801, 1.342], [3.517, 2.033, 1.786], [5.169, 0.317, 10.088], [7.873, 7.543, 1.566], [8.708, 10.619, 1.437], [7.619, 0.331, 8.213], [1.016, 9.871, 5.687], [2.022, 6.995, 5.7], [9.774, 4.604, 2.206], [10.791, 8.329, 0.033], [4.058, 6.344, 3.596], [6.41, 10.33, 1.345], [2.326, 7.858, 1.185], [10.691, 8.796, 2.53], [10.349, 0.372, 0.258], [9.694, 8.568, 4.713], [7.107, 2.949, 9.741], [4.888, 7.583, 6.326], [2.945, 4.2, 5.618], [9.492, 2.481, 7.495], [8.128, 4.272, 5.78], [8.695, 5.589, 3.983], [10.868, 9.508, 7.82], [7.48, 9.255, 6.518], [7.955, 4.938, 0.72], [5.787, 4.215, 1.47], [8.784, 0.832, 3.464], [0.102, 4.477, 6.543], [5.026, 3.612, 10.598], [2.391, 4.573, 2.415], [11.16, 7.415, 9.208], [6.704, 8.092, 3.777], [6.916, 2.351, 4.429], [4.525, 3.258, 4.143], [9.413, 11.329, 5.685], [10.485, 2.388, 2.407], [0.127, 5.006, 9.666], [3.848, 9.004, 10.667], [1.423, 2.884, 3.646], [4.921, 10.168, 7.685], [2.464, 8.547, 8.075], [3.49, 10.643, 1.45], [3.374, 8.768, 3.827], [10.788, 6.514, 4.63], [2.676, 6.432, 9.925], [9.845, 0.148, 9.283], [2.593, 3.684, 10.838], [6.479, 2.891, 6.709], [2.238, 0.806, 10.57], [3.131, 0.28, 4.615], [0.723, 1.502, 6.059], [0.844, 10.322, 11.137], [0.759, 2.501, 8.746], [10.014, 3.16, 10.6], [3.06, 0.743, 7.755]]}}, "structure_relaxed_by_dft": {"cubic_cell_side_angstrom": 11.339, "positions_angstrom": {"C": [[0.517, 7.634, 1.488], [1.154, 3.275, 5.48], [3.902, 11.215, 6.47], [9.357, 8.814, 1.219], [10.341, 2.034, 9.083], [4.953, 10.265, 0.167], [5.929, 1.827, 10.778], [4.48, 4.744, 2.82], [10.482, 9.767, 5.892], [3.17, 1.912, 3.635], [4.975, 7.774, 4.491], [7.663, 2.201, 8.044]], "H": [[3.78, 5.995, 9.02], [0.095, 10.179, 2.565], [5.523, 6.289, 6.789], [3.185, 4.47, 7.039], [8.296, 8.424, 7.515]], "N": [[3.202, 7.573, 6.855], [0.478, 6.169, 6.085], [6.647, 8.816, 2.186], [2.668, 3.395, 1.168], [3.829, 9.235, 8.928], [1.265, 9.575, 7.392], [7.968, 10.896, 6.676], [1.738, 5.124, 10.475], [2.813, 0.748, 0.875], [9.681, 4.0, 6.625], [7.913, 8.701, 4.937], [3.551, 0.626, 9.406], [1.591, 7.513, 9.117], [5.823, 8.92, 6.913], [10.405, 2.093, 0.621], [8.336, 3.8, 10.657], [2.873, 5.818, 4.777], [1.883, 8.6, 4.803], [1.52, 1.439, 7.619], [7.69, 6.772, 3.162], [2.412, 9.549, 0.595], [10.311, 1.311, 6.381], [3.281, 7.597, 2.579], [1.418, 0.161, 5.128], [6.053, 11.033, 8.732], [3.479, 10.41, 3.25], [0.613, 4.134, 8.171], [1.681, 2.379, 10.183], [3.375, 7.381, 11.176]], "Si": [[0.378, 5.988, 2.418], [5.839, 1.777, 1.358], [3.519, 2.004, 1.807], [5.165, 0.308, 10.099], [7.894, 7.585, 1.579], [8.704, 10.633, 1.409], [7.606, 0.331, 8.2], [1.017, 9.879, 5.676], [2.018, 7.01, 5.686], [9.762, 4.648, 2.15], [10.8, 8.331, 0.046], [4.078, 6.364, 3.586], [6.405, 10.396, 1.376], [2.331, 7.864, 1.192], [10.714, 8.864, 2.541], [10.344, 0.379, 0.232], [9.717, 8.549, 4.694], [7.098, 2.938, 9.737], [4.894, 7.555, 6.335], [2.921, 4.219, 5.596], [9.483, 2.478, 7.495], [8.072, 4.309, 5.792], [8.678, 5.551, 3.962], [10.878, 9.518, 7.816], [7.492, 9.218, 6.537], [7.948, 4.97, 0.669], [5.781, 4.188, 1.466], [8.764, 0.84, 3.481], [0.082, 4.469, 6.533], [5.04, 3.624, 10.555], [2.396, 4.56, 2.425], [11.171, 7.403, 9.238], [6.715, 8.095, 3.791], [6.915, 2.317, 4.534], [4.538, 3.263, 4.16], [9.404, 11.32, 5.684], [10.461, 2.415, 2.393], [0.14, 4.991, 9.653], [3.855, 9.004, 10.66], [1.404, 2.877, 3.652], [4.935, 10.157, 7.682], [2.475, 8.549, 8.07], [3.499, 10.631, 1.453], [3.397, 8.774, 3.832], [10.764, 6.46, 4.651], [2.691, 6.436, 9.912], [9.826, 0.141, 9.268], [2.604, 3.673, 10.834], [6.369, 2.892, 6.765], [2.243, 0.796, 10.573], [3.146, 0.283, 4.623], [0.717, 1.501, 6.056], [0.845, 10.325, 11.137], [0.756, 2.491, 8.75], [10.013, 3.174, 10.594], [3.04, 0.717, 7.759]]}}, "run_times": ["melt and quenches on learned NEPs in LAMMPS, and an anneal on PET-MAD-S 1.6, 6 runs (102 to 105 atoms): 3,298 to 4,857 s each on 4 vCPUs (AMD EPYC).", "r²SCAN+rVV10 relaxation in VASP, 6 runs (102 to 105 atoms): 415 to 811 s each on 16 vCPUs (AMD EPYC, Intel Xeon).", "r²SCAN response to a field in VASP, 2 runs (102 to 103 atoms): 1,237 to 2,216 s each on 16 vCPUs (AMD EPYC).", "r²SCAN+rVV10 force constants in VASP, 2 runs (102 to 103 atoms): 883 to 918 s each on 16 vCPUs (AMD EPYC).", "r²SCAN+rVV10 elastic constants in VASP, 6 runs (102 to 105 atoms): 656 to 1,304 s each on 16 vCPUs (AMD EPYC, Intel Xeon).", "HSE06 levels in VASP, 4 runs (102 to 105 atoms): 112 to 143 s each on 16 vCPUs (AMD EPYC, Intel Xeon).", "r²SCAN optical spectrum in VASP, 4 runs (102 to 105 atoms): 280 to 819 s each on 16 vCPUs (AMD EPYC, Intel Xeon).", "r²SCAN response to a field in VASP, with no result, 2 runs: 106 to 5,703 s each on 16 vCPUs (AMD EPYC)."]}